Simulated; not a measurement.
{"molecule": "CrF4", "what": "How chromium tetrafluoride ionises, takes up an electron and breaks into ions, in the gas", "formula": "CrF4", "about": "Each species is calculated as one molecule in vacuum, in its lowest form found. Molecules are chosen to fill series, and some have never been made.", "series": ["The ions of MF4, in the gas", "The ions of CrX4, in the gas", "The ions of CrFₙ, in the gas", "Ions by the loss of F from MF4, in the gas", "Ions by the loss of X from CrX4, in the gas", "Ions by the loss of F from CrFₙ, in the gas"], "method": {"program": "PySCF 2.15.1, with density fitting. Our own code converges most of its orbitals, by direct minimisation, moves the atoms, and does some of its sums in a faster order.", "structures": "Relaxed in ωB97X-D3(BJ) and def2-TZVP (def2-SVP on C and H past 12 atoms), with core potentials beyond Kr, and with diffuse s and p functions for an anion. Differences of its forces gave the harmonic vibrations. Hirshfeld's charges and spins rest on spherical, spin-restricted Hartree–Fock atoms in their ground configurations, with fractional fillings.", "search": "A neutral's shapes, conformers and spins were searched with the learned potential OrbMol-v2, and then with DFT. Each ion was relaxed in its likely spins, first in def2-SVP, from the neutral's structure, from forms that the potential proposed and, with up to 8 atoms, from stretched and bent ones. It's the lowest form that any start reached, even if its bonds changed. Other isomers weren't searched for, and may lie lower.", "energies": "Differences of single points on those structures, with all electrons and scalar relativity (X2C), in x2c-TZVPPall with diffuse s, p and d functions (on H, x2c-TZVPall with a diffuse s). Each electronic state is the lowest found in ωB97X-D3(BJ), and the other methods start from it. Open shells are unrestricted, and so is a singlet where that was found to lower it. The main method is ωB97M-V, whose VV10 term is added after convergence, and B2GP-PLYP is a double hybrid. Each species has the spin that is lowest in ωB97M-V, unless all three other functionals put another lower. PBE0, and r²SCAN more so, tend to spread a hole or an extra electron too widely, which makes such ions too stable. An anion counts only if it holds its electron, in ωB97M-V and at its own structure, since the energy of one that doesn't depends on the basis.", "CCSD(T)": "On BHandHLYP's determinant of the same state, in x2c-QZVPPall with diffuse s to f functions (on H, x2c-TZVPPall with diffuse s and p). The empty orbitals are cut to the natural ones with fillings over about 10⁻⁴, and MP2 adds the rest. The valence is correlated, with the outer core of groups 1 to 12 and the filled d shell of groups 13 and 14. It isn't extrapolated to a complete basis.", "shared_terms": "Every method's value includes the same spin–orbit shift, from two-component X2C with Boettger's screening, in a split-valence basis, with 30% exact and 70% non-collinear Slater exchange, whose spin part is scaled where a transition metal's spin would otherwise change. In tests that scaling itself lowered a state by up to 0.14 eV (2% of an ionisation energy), and which states had it isn't recorded. The shift can also miss much of a degenerate level's lowering, which matters most in small radicals of heavy metals. Adiabatic values and thresholds are for 0 K, with the same unscaled zero-point energies. Vertical ones have none. An affinity is positive where the anion lies below the neutral.", "neutrals_whose_search_was_refined_in_PBE0-D3(BJ)_in_dft": ["CrF4", "CrF3"]}, "checks_against_measurements": ["On 24 measured vertical ionisation energies of transition metals' compounds (d⁰ and d¹⁰ halides and oxides, metallocenes and two carbonyls), ωB97M-V is off by a mean of 0.22 eV (2.3%), which passes the limit of 5% that was set beforehand, as do its trends. It had no case like this one, so this counts as unchecked.", "On 23 measured adiabatic ionisation energies of transition metals' compounds (small oxides, carbonyls, Cp compounds and three monofluorides), ωB97M-V is off by a mean of 0.22 eV (2.9%), which passes the limit of 5% that was set beforehand, as do its trends. It had no case like this one, so this counts as unchecked.", "On 36 measured adiabatic electron affinities of transition metals' compounds (mostly oxides and carbonyls, with only two halides), ωB97M-V is off by a mean of 0.20 eV (9.8%), which passes the limit of 12% that was set beforehand, as do its trends. It had no case like this one, so this counts as unchecked.", "On 14 measured vertical detachment energies (two thirds of them of metal halides' closed-shell anions), ωB97M-V is off by a mean of 0.13 eV (2.7%), but that is too few to judge. It gave no value for 1 more. Its mean signed error is -2.0%, and its largest is 0.22 eV. Its differences between related molecules are 17% off, and 5 of the 5 that are clearly not zero have the right sign. The other methods' mean errors are PBE0-D3(BJ) 11.1% on 14, r²SCAN-D4 15.0% on 14, B2GP-PLYP-D3(BJ) 5.4% on 14, CCSD(T) 1.2% on 14.", "On 16 measured thresholds of dissociative ionisation (of halomethanes, three hydrides and three carbonyls), ωB97M-V is off by a mean of 0.25 eV (2.1%), which passes the limit of 3% that was set beforehand, as do its trends. It had no case like this one, so this counts as unchecked.", "Vertical affinities and the other thresholds have no check of their own."], "check_of_the_search": "120 of these molecules, of up to 25 atoms, were drawn at random and calculated again from other starts, with twice the search. Of 63 main-group ones, 59 kept their ionisation energies and adiabatic affinity within 0.05 eV (about 0.5% of an ionisation energy), and in 1 a value changed by over 0.2 eV or only one search found the ion. Of 57 with a transition metal, 54 kept their ionisation energies and adiabatic affinity within 0.05 eV (about 0.5% of an ionisation energy), and in none a value changed by over 0.2 eV or only one search found the ion.", "check_in_a_second_code": "Psi4 1.11 repeated ωB97M-V's single points for 56 small molecules drawn at random, from its own first guess and with no search for the electronic state. Of 99 adiabatic ionisation energies and affinities, 88 agree within 0.02 eV (about 0.2% of an ionisation energy, or 1% of an affinity), and 9 differ by over 0.1 eV. In 8 of those Psi4's total energies are the higher, as they would be if it stopped in a higher state. The median difference is 0.3 meV. ", "doubts": ["Some of these results are doubtful; see the notes after them."], "ionisation": {"vertical_ionisation_energy": {"eV": {"ωB97M-V": 12.62, "PBE0-D3(BJ)": 12.42, "r²SCAN-D4": 11.61, "B2GP-PLYP-D3(BJ)": 11.77, "CCSD(T)": 12.09}, "agreement": "They agree on its sign, and span 1.01 eV (8% of ωB97M-V's).", "of_which_eV": {"spin–orbit": 0.0}}, "adiabatic_ionisation_energy": {"eV": {"ωB97M-V": 12.22, "PBE0-D3(BJ)": 12.03, "r²SCAN-D4": 11.38, "B2GP-PLYP-D3(BJ)": 11.55, "CCSD(T)": 11.85}, "agreement": "They agree on its sign, and span 0.84 eV (7% of ωB97M-V's).", "of_which_eV": {"zero-point": 0.03, "spin–orbit": 0.0}}, "the_ion's_relaxation_from_the_neutral's_structure_in_ωB97M-V_eV": -0.43, "the_orbital_that_is_emptied_in_ωB97M-V": {"percent_on": {"Cr 3d": 58, "F 2p": 35, "beyond the free atoms' filled and partly filled shells": 7}, "rms_radius_Å": 1.1, "without_that_electron_it_is_a": "doublet"}}, "attachment": {"vertical_electron_affinity": {"eV": {"ωB97M-V": 2.16, "PBE0-D3(BJ)": 2.0, "r²SCAN-D4": 1.47, "B2GP-PLYP-D3(BJ)": 2.09, "CCSD(T)": 2.25}, "agreement": "They agree on its sign, and span 0.78 eV (36% of ωB97M-V's).", "of_which_eV": {"spin–orbit": 0.0}}, "adiabatic_electron_affinity": {"eV": {"ωB97M-V": 3.47, "PBE0-D3(BJ)": 3.23, "r²SCAN-D4": 2.76, "B2GP-PLYP-D3(BJ)": 3.36, "CCSD(T)": 3.43}, "agreement": "They agree on its sign, and span 0.71 eV (20% of ωB97M-V's).", "of_which_eV": {"zero-point": 0.06, "spin–orbit": 0.0}}, "anion's_vertical_detachment_energy": {"eV": {"ωB97M-V": 4.65, "PBE0-D3(BJ)": 4.42, "r²SCAN-D4": 3.78, "B2GP-PLYP-D3(BJ)": 4.46, "CCSD(T)": 4.63}, "agreement": "They agree on its sign, and span 0.87 eV (19% of ωB97M-V's).", "of_which_eV": {"spin–orbit": 0.0}}, "the_ion's_relaxation_from_the_neutral's_structure_in_ωB97M-V_eV": -1.25, "the_extra_electron's_orbital_in_the_relaxed_anion_in_ωB97M-V": {"percent_on": {"Cr 3d": 66, "F 2p": 28, "beyond the free atoms' filled and partly filled shells": 5}, "rms_radius_Å": 1.2, "without_that_electron_it_is_a": "triplet"}}, "breaking": {"a_threshold_is": "The least energy that an electron has to bring, for two parts at rest in their lowest forms. An ion can appear later than that, since no barrier or rate of breaking is calculated, and attachment happens only at the molecule's resonances, which aren't calculated either. A negative threshold means that the step gives out energy. To break a bond into neutrals or an ion pair, an electron usually has to excite the molecule first, which can take several eV more than the energy given. Only the breaks that are listed were calculated, and another, such as one within a ligand or the loss of H2 or HX, may need less.", "breaks": [{"parts": [{"species": "CrF3", "name": "chromium trifluoride", "spins": {"CrF3": "quartet", "CrF3⁺": "triplet", "CrF3⁻": "quintet"}, "in_ωB97M-V_eV": {"adiabatic ionisation energy": 11.44, "adiabatic electron affinity": 2.44}}, {"species": "F", "name": "fluorine atom", "spins": {"F": "doublet", "F⁺": "triplet", "F⁻": "singlet"}, "in_ωB97M-V_eV": {"adiabatic ionisation energy": 17.43, "adiabatic electron affinity": 3.34}}], "thresholds": [{"bond dissociation energy at 0 K": "CrF4 → CrF3 + F", "eV": {"ωB97M-V": 3.7, "PBE0-D3(BJ)": 3.67, "r²SCAN-D4": 4.36, "B2GP-PLYP-D3(BJ)": 3.78, "CCSD(T)": 3.79}, "agreement": "They agree on its sign, and span 0.69 eV (19% of ωB97M-V's).", "of_which_eV": {"zero-point": -0.09, "spin–orbit": 0.0}}, {"dissociative ionisation": "e⁻ + CrF4 → CrF3⁺ + F + 2 e⁻", "eV": {"ωB97M-V": 15.14, "PBE0-D3(BJ)": 15.08, "r²SCAN-D4": 15.2, "B2GP-PLYP-D3(BJ)": 15.11, "CCSD(T)": 15.28}, "agreement": "They agree on its sign, and span 0.20 eV (1% of ωB97M-V's).", "of_which_eV": {"zero-point": -0.06, "spin–orbit": 0.0}, "dissociation_energy_of_CrF4⁺_into_these_in_ωB97M-V_eV": 2.92}, {"dissociative ionisation": "e⁻ + CrF4 → CrF3 + F⁺ + 2 e⁻", "eV": {"ωB97M-V": 21.13, "PBE0-D3(BJ)": 21.1, "r²SCAN-D4": 21.88, "B2GP-PLYP-D3(BJ)": 21.15, "CCSD(T)": 21.12}, "agreement": "They agree on its sign, and span 0.78 eV (4% of ωB97M-V's).", "of_which_eV": {"zero-point": -0.09, "spin–orbit": 0.0}, "dissociation_energy_of_CrF4⁺_into_these_in_ωB97M-V_eV": 8.91}, {"dissociative attachment": "e⁻ + CrF4 → CrF3⁻ + F", "eV": {"ωB97M-V": 1.26, "PBE0-D3(BJ)": 1.41, "r²SCAN-D4": 2.32, "B2GP-PLYP-D3(BJ)": 1.28, "CCSD(T)": 1.38}, "agreement": "They agree on its sign, and span 1.06 eV (84% of ωB97M-V's).", "of_which_eV": {"zero-point": -0.14, "spin–orbit": 0.0}, "dissociation_energy_of_CrF4⁻_into_these_in_ωB97M-V_eV": 4.73}, {"dissociative attachment": "e⁻ + CrF4 → CrF3 + F⁻", "eV": {"ωB97M-V": 0.37, "PBE0-D3(BJ)": 0.45, "r²SCAN-D4": 1.07, "B2GP-PLYP-D3(BJ)": 0.43, "CCSD(T)": 0.45}, "agreement": "They agree on its sign, and span 0.70 eV (189% of ωB97M-V's).", "of_which_eV": {"zero-point": -0.09, "spin–orbit": 0.0}, "dissociation_energy_of_CrF4⁻_into_these_in_ωB97M-V_eV": 3.83}, {"ion pair": "e⁻ + CrF4 → CrF3⁺ + F⁻ + e⁻", "eV": {"ωB97M-V": 11.81, "PBE0-D3(BJ)": 11.86, "r²SCAN-D4": 11.91, "B2GP-PLYP-D3(BJ)": 11.76, "CCSD(T)": 11.93}, "agreement": "They agree on its sign, and span 0.17 eV (1% of ωB97M-V's).", "of_which_eV": {"zero-point": -0.06, "spin–orbit": 0.0}}]}], "notes": ["In ωB97M-V the lowest dissociative ionisation here is e⁻ + CrF4 → CrF3⁺ + F + 2 e⁻, at 15.14 eV. It's the lowest in the other methods too.", "In ωB97M-V the lowest dissociative attachment here is e⁻ + CrF4 → CrF3 + F⁻, at 0.37 eV. It's the lowest in the other methods too."]}, "structures": [{"species": "CrF4", "spin": "triplet", "⟨S²⟩_in_ωB97M-V": 2.01, "spins_relaxed": ["singlet", "triplet"], "in_ωB97X-D3(BJ)": {"parts": [{"part": "Cr", "count": 1, "Hirshfeld_charge_e": 0.9, "Hirshfeld_spin": 1.77}, {"part": "F", "count": 4, "distances_Å": {"Cr–F": 1.7}, "Hirshfeld_charge_e": -0.22, "Hirshfeld_spin": 0.06}], "angles_degrees": {"F–Cr–F": [109, 110]}, "zero_point_energy_eV": 0.259, "harmonic_wavenumbers_cm⁻¹": "199 200 205 207 210 744 802 803 804", "atoms_Å": "Cr 0.000 0.000 0.000; F 0.316 -1.562 -0.591; F -1.662 0.160 0.318; F 0.463 1.151 -1.162; F 0.879 0.254 1.433"}}, {"species": "CrF4⁺", "spin": "doublet", "⟨S²⟩_in_ωB97M-V": 0.76, "spins_relaxed": ["doublet", "quartet"], "starts_relaxed": {"by the learned potential": 24, "by DFT": 9}, "in_ωB97X-D3(BJ)": {"parts": [{"part": "Cr", "count": 1, "Hirshfeld_charge_e": 1.15, "Hirshfeld_spin": 0.89}, {"part": "F", "count": 4, "distances_Å": {"Cr–F": 1.631}, "Hirshfeld_charge_e": -0.04, "Hirshfeld_spin": 0.03}], "angles_degrees": {"F–Cr–F": [105, 111, 112]}, "zero_point_energy_eV": 0.29, "harmonic_wavenumbers_cm⁻¹": "105 202 206 250 278 835 912 915 974", "atoms_Å": "Cr 0.000 0.000 0.000; F 0.537 -1.354 -0.734; F -1.612 -0.050 0.244; F 0.425 1.223 -0.992; F 0.651 0.183 1.484"}}, {"species": "CrF4⁻", "spin": "quartet", "⟨S²⟩_in_ωB97M-V": 3.76, "spins_relaxed": ["doublet", "quartet"], "starts_relaxed": {"by the learned potential": 40, "by DFT": 10}, "in_ωB97X-D3(BJ)": {"parts": [{"part": "Cr", "count": 1, "Hirshfeld_charge_e": 0.61, "Hirshfeld_spin": 2.73}, {"part": "F", "count": 2, "distances_Å": {"Cr–F": 1.795}, "Hirshfeld_charge_e": -0.38, "Hirshfeld_spin": 0.06}, {"part": "F", "count": 2, "distances_Å": {"Cr–F": 1.854}, "Hirshfeld_charge_e": -0.43, "Hirshfeld_spin": 0.08}], "angles_degrees": {"F–Cr–F": [102, 112, 135]}, "zero_point_energy_eV": 0.199, "harmonic_wavenumbers_cm⁻¹": "80 125 182 198 207 548 575 630 671", "atoms_Å": "Cr 0.000 0.000 0.000; F 0.535 -1.632 -0.522; F -1.659 -0.011 0.687; F -0.244 0.861 -1.624; F 1.040 0.293 1.506"}}], "notes_on_the_results": {"doubts": ["ωB97M-V is 0.53 eV from CCSD(T) for the vertical ionisation energy (and over 0.35 eV for the adiabatic ionisation energy), so the main value is unsure.", "CCSD(T) is unsure, since its triples move it by 1.58 eV for the vertical ionisation energy (and over 0.6 eV for the adiabatic electron affinity, the vertical electron affinity, the anion's vertical detachment energy, the adiabatic ionisation energy and 3 thresholds)."]}, "run_times": ["ωB97X-D3(BJ) relaxations of a neutral species, with its vibrations, and its single points in four functionals and with spin–orbit coupling, and its ions at that structure, its Hartree–Fock orbitals and its dipole in small fields, in PySCF, 3 runs (1 to 5 atoms): 14 to 799 s each on 4 vCPUs (AMD EPYC).", "CCSD(T) in a quadruple-zeta basis, in PySCF, 12 runs (4 to 5 atoms): 183 to 1,432 s each on 16 vCPUs (AMD EPYC, Intel Xeon).", "search over the ions' shapes, conformers and spins, with the learned potential OrbMol-v2, 2 runs (4 to 5 atoms): 21 s each on 4 vCPUs (AMD EPYC).", "ωB97X-D3(BJ) relaxations of a cation, with its vibrations, and its single points in four functionals and with spin–orbit coupling, in PySCF, 3 runs (1 to 5 atoms): 10 to 496 s each on 4 vCPUs (AMD EPYC).", "ωB97X-D3(BJ) relaxations of an anion, with its vibrations, and its single points in four functionals and with spin–orbit coupling, in PySCF, 3 runs (1 to 5 atoms): 13 to 815 s each on 4 vCPUs (AMD EPYC).", "CCSD(T) in a quadruple-zeta basis, in PySCF, 3 runs (1 atoms): 7 to 8 s each on 4 vCPUs (AMD EPYC)."]}